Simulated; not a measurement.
{"formula": "C7H15NO5", "space_group": "P2_1", "property": "band gap", "method": {"name": "HSE06, without phonons or spin–orbit coupling, but for the values that name the coupling", "program": "dft", "known_error": "In our tests on crystals of molecules or rare-gas atoms, HSE06's gap was 2 to 4.6 eV narrower than our G₀W₀'s and 3.8 narrower than one measured band gap, though 0.3 above one edge of absorption."}, "notes": ["Coordinates of k are in the reciprocal axes of the conventional cell."], "structure": {"cell": {"a": 5.089, "b": 7.163, "c": 11.08, "beta": 91.62}, "sites": [["C", "2a", 0.0045, 0, 0.1257], ["C", "2a", 0.0944, 0.7986, 0.143], ["C", "2a", 0.1523, 0.7611, 0.2762], ["C", "2a", 0.2055, 0.1375, 0.1754], ["C", "2a", 0.2452, 0.8756, 0.547], ["C", "2a", 0.3647, 0.8961, 0.3232], ["C", "2a", 0.4549, 0.8608, 0.4528], ["H", "2a", 0.0285, 0.2842, 0.6738], ["H", "2a", 0.034, 0.5282, 0.9699], ["H", "2a", 0.0625, 0.2034, 0.8871], ["H", "2a", 0.1342, 0.524, 0.3586], ["H", "2a", 0.1154, 0.1176, 0.3584], ["H", "2a", 0.1819, 0.5197, 0.8291], ["H", "2a", 0.1359, 0.2814, 0.1727], ["H", "2a", 0.3157, 0.905, 0.7908], ["H", "2a", 0.3261, 0.82, 0.0016], ["H", "2a", 0.3881, 0.1296, 0.1264], ["H", "2a", 0.388, 0.4589, 0.5218], ["H", "2a", 0.4313, 0.1809, 0.3331], ["H", "2a", 0.4746, 0.0417, 0.8752], ["H", "2a", 0.4535, 0.2234, 0.5439], ["H", "2a", 0.4662, 0.3792, 0.7345], ["O", "2a", 0.0562, 0.9847, 0.5255], ["O", "2a", 0.2414, 0.5762, 0.2933], ["O", "2a", 0.2753, 0.7819, 0.6436], ["O", "2a", 0.3309, 0.7592, 0.0816], ["O", "2a", 0.3365, 0.9471, 0.8742], ["N", "2a", 0.2738, 0.0938, 0.3046]], "relaxed_in": "r²SCAN+rVV10", "starting_structure": "a measured one from the Crystallography Open Database"}, "values": {"band_gap_eV": 6.71, "gap_type": "indirect, but nearly direct", "valence_top_at": "zone-boundary point k = (0, 0, 0.5)", "conduction_bottom_at": "zone-boundary point k = (0.5, 0, −0.5)", "least_direct_gap_eV": 6.73, "least_direct_gap_at": "zone-boundary point k = (0.5, 0, −0.5)", "band_gap_with_spin_orbit_eV": 6.71}, "ground_state": {"method": "r²SCAN+rVV10", "program": "dft", "energy_above_hull_meV_per_atom": 114, "band_gap_eV": 5.38, "magnetic_order": "none"}, "notes_on_the_results": {"notes": ["Spin–orbit coupling doesn't change the gap in r²SCAN on this structure, and so is taken not to change HSE06's."]}, "run_times": {"this_property": ["HSE06 single point with band energies (56 atoms, 18 k-points, bands at 7 k-points): 59 s on 16 vCPUs (Intel Xeon).", "r²SCAN single point, 2 runs (56 atoms): 9 s (96 k-points) and 11 s (24 k-points) on 16 vCPUs.", "r²SCAN single point with band energies, 3 runs (56 atoms, 24 k-points): from 14 s (bands at 17 k-points) to 29 s (bands at 76 k-points) on 16 vCPUs (Intel Xeon), summing to 71 s.", "r²SCAN+SOC single point with band energies (56 atoms, 24 k-points, with a search for the band edges over many further k-points): 72 s on 16 vCPUs (Intel Xeon).", "Together these used 59 vCPU-minutes.", "Of these, the runs added for a study of the band edges with spin–orbit coupling (methods run: r²SCAN, r²SCAN+SOC) used 43 vCPU-minutes.", "A calculation may also rest on runs that weren't added for it."]}}